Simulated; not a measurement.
{"formula": "RaZn(CO3)F2", "space_group": "P6_3/m", "property": "refractive index and optical absorption", "method": {"name": "r²SCAN by independent particles, moved to HSE06's gap, without excitons, local fields, phonons or spin–orbit coupling", "program": "dft", "known_error": "In our tests on 54 crystals with direct gaps over 1.2 eV, it missed the refractive index measured below the gap by 3% on average, while Abbe numbers were about a quarter too high, and absorption near the edge was often only half the measured."}, "notes": ["The onsets share the error of HSE06's gap. In our tests on 19 crystals other than halides to which it gave over 6 eV, HSE06 missed the measured gap, mostly an edge of absorption, by 0.65 eV on average, and was usually too narrow.", "The remaining notes are on the crystal's structure and ground state.", "Nearly all the compounds of Ra from which the hull is built are copies of like elements' compounds, so a missing competing phase is likelier than usual.", "The gap in r²SCAN is typically 20 to 30% too narrow, by our tests."], "structure": {"cell": {"a": 4.907, "c": 10.123}, "sites": [["Ra", "2b", 0, 0, 0], ["Zn", "2c", "1/3", "2/3", 0.25], ["C", "2d", "2/3", "1/3", 0.25], ["O", "6h", 0.3829, 0.1015, 0.25], ["F", "4f", "1/3", "2/3", 0.0513]], "relaxed_in": "r²SCAN", "starting_structure": "a guess, made by putting other elements into another crystal's structure, with its cell estimated from like compounds, by learned potentials and a fit to DFT's volumes"}, "values": {"refractive_index_at_long_wavelengths": 1.65, "electronic_permittivity": 2.73, "refractive_index_at_589_nm": 1.66, "refractive_index_at_589_nm_by_polarisation": {"across c": 1.7, "along c": 1.6}, "birefringence_at_long_wavelengths": 0.091, "birefringence_at_589_nm": 0.096, "abbe_number": 76, "onset_of_direct_absorption_at_1_per_μm_eV": 7.84, "onset_above_band_gap_eV": 1.03, "onset_of_direct_absorption_at_10_per_μm_eV": 8.48, "direct_absorption_at_589_nm_per_μm": 0, "efficiency_of_an_ideal_solar_cell_0.5_μm_thick_by_direct_absorption_percent": 0.0}, "ground_state": {"method": "r²SCAN", "program": "dft", "energy_above_hull_meV_per_atom": 0, "magnetic_order": "none"}, "notes_on_the_results": {"notes": ["Every transition is moved up by 1.37 eV, which makes the least direct gap 6.85 eV, as in HSE06. The band gap in HSE06 is 6.80 eV, and without phonons nothing is absorbed between the two.", "The transition across r²SCAN's least direct gap, at Γ, is forbidden or nearly so: its Kane energy 2|p|²/m is under 0.01 eV. The first transition at that point whose mean Kane energy is 1 eV or more lies 1.01 eV higher.", "Direct absorption that is under 1 per μm, but can still matter in a thick piece, begins at the least direct gap of 6.85 eV.", "Some polarisation reaches 1 per μm at 7.54 eV, and at 7.85 eV all of them do, a spread of 0.30 eV. By axis, it is first reached at 7.85 eV across c and 7.54 eV along c.", "Up to 14 eV, the mean ε₂, smoothed by 0.1 eV, has peaks of 5.5 at 9.2 eV and 2.8 at 12.0 eV."]}, "run_times": {"this_property": ["HSE06 single point with band energies (16 atoms, 32 k-points, bands at 3 k-points): 18 s on 16 vCPUs (Intel Xeon).", "r²SCAN single point with independent-particle optics, 2 runs (16 atoms, 108 k-points): 19 s (1 k-point for the optics, 40 empty bands) and 12 min (57 empty bands, k·p interpolation between the k-points) on 4 vCPUs (Intel Xeon).", "Together these used 55 vCPU-minutes."]}}